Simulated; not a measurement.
{"formula": "CsMg2Zn2P3", "space_group": "P-4m2", "property": "band gap", "method": {"name": "HSE06, without phonons or spin–orbit coupling, but for the values that name the coupling", "program": "dft", "known_error": "In our tests on 150 semiconductors to which it gave 1 to 4 eV, HSE06 missed the measured gap by 0.3 eV on average, and was up to about 1 eV too narrow in ionic ones."}, "notes": ["HSE06's band edges were sought on its k-mesh, at points where the ground state's bands lie at or near their edges, and where its own levels pointed to a narrower gap. So a place that symmetry doesn't fix is usually taken from those bands, and is only rough.", "Coordinates of k are in the reciprocal axes of the conventional cell."], "structure": {"cell": {"a": 4.195, "c": 10.509}, "sites": [["Cs", "1a", 0, 0, 0], ["Mg", "2g", 0, 0.5, 0.3537], ["Zn", "2g", 0, 0.5, 0.6595], ["P", "1d", 0, 0, 0.5], ["P", "2f", 0.5, 0.5, 0.2254]], "relaxed_in": "r²SCAN", "starting_structure": "a calculated one from the Open Quantum Materials Database"}, "values": {"band_gap_eV": 1.82, "gap_type": "indirect", "valence_top_at": "near k = (0.05, 0.03, 0)", "conduction_bottom_at": "M", "least_direct_gap_eV": 2.02, "least_direct_gap_at": "Γ", "band_gap_with_spin_orbit_eV": 1.81}, "ground_state": {"method": "r²SCAN", "program": "dft", "energy_above_hull_meV_per_atom": 6, "band_gap_eV": 1.5, "magnetic_order": "none"}, "notes_on_the_results": {"notes": ["The gap with spin–orbit coupling is HSE06's, less the 0.01 eV that the coupling takes from the gap in r²SCAN on this structure.", "The remaining notes are on the crystal's structure and ground state.", "The crystal lies 6 meV per atom above another structure of this formula, one from OQMD in space group Pmmm."]}, "run_times": {"this_property": ["HSE06 single point with band energies (8 atoms, 147 k-points, bands at 6 k-points): 16 s on 16 vCPUs (AMD EPYC).", "r²SCAN+SOC single point with band energies (8 atoms, 64 k-points, with a search for the band edges over many further k-points): 26 s on 16 vCPUs (Intel Xeon).", "Together these used 11 vCPU-minutes.", "Of these, the runs added for a study of the band edges with spin–orbit coupling (methods run: r²SCAN+SOC) used 6.9 vCPU-minutes.", "A calculation may also rest on runs that weren't added for it."]}}